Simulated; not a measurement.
{"formula": "Zr2ON2", "space_group": "P1", "property": "orbital make-up of the electronic states", "method": {"name": "r²SCAN, with Löwdin's projections of the states", "program": "our DFT code", "known_error": "In our tests on 61 crystals, our DFT code and VASP agreed within 0.05 eV on a centre and 1 point on a share nine times in ten, but another choice of orbitals often changes a share by 10 to 60% of itself, and typically moves a centre by 0.1 eV, or by 0.3 for an early metal's d and 0.7 for a metal's p."}, "notes": ["Our DFT code projects the states on free atoms' orbitals, made orthogonal by Löwdin's method, and our own script averages over energy, so counts and shares are approximate.", "A shell's centre is the mean energy of the middle 80% of its filled states, over all its element's atoms, and its marks are the means around their 10% and 90% points. Its count includes its share of the bonds, so a formally empty shell has one too.", "What a shell has below the lowest energy that is counted, as in the 2s bands of N, O and F, is left out, so its count can be short.", "Energies are from the valence-band top, and states are counted down to −12 eV. A shell may have gaps between its marks, so its centre is a mean and needn't be a level. Weight in a distant band can pull a mark far out, and the centre too.", "The shares of the highest filled and the lowest empty state are means over any states that are degenerate with them. Those within 0.3 eV can differ, since a flatter band nearby can outweigh that state.", "The rest of the states lies in shells that aren't named, such as most elements' outer s, or in no orbital, as between the atoms. Most metals' empty p shells aren't projected on, so their neighbours' counts and shares take in part of that weight.", "The remaining notes are on the crystal's structure and ground state.", "The gap in r²SCAN is typically 20 to 30% too narrow, by our tests."], "structure": {"cell": {"a": 8.762, "b": 8.778, "c": 8.803, "alpha": 109.57, "beta": 109.33, "gamma": 109.35}, "sites": [["Zr", "1a", 0, 0, 0], ["Zr", "1a", 0.0008, 0.4909, 0.4975], ["Zr", "1a", 0.0343, 0.7042, 0.246], ["Zr", "1a", 0.2158, 0.1814, 0.4654], ["Zr", "1a", 0.2426, 0.4533, 0.2082], ["Zr", "1a", 0.2614, 0.9633, 0.7174], ["Zr", "1a", 0.2931, 0.7507, 0.9748], ["Zr", "1a", 0.4719, 0.2232, 0.1897], ["Zr", "1a", 0.4891, 0.9302, 0.429], ["Zr", "1a", 0.5029, 0.4303, 0.9378], ["Zr", "1a", 0.5298, 0.7067, 0.7553], ["Zr", "1a", 0.7147, 0.6716, 0.4691], ["Zr", "1a", 0.7391, 0.4628, 0.715], ["Zr", "1a", 0.7434, 0.967, 0.2202], ["Zr", "1a", 0.7817, 0.2553, 0.9661], ["Zr", "1a", 0.9566, 0.2133, 0.684], ["O", "1a", 0.024, 0.495, 0.7665], ["O", "1a", 0.2011, 0.9498, 0.942], ["O", "1a", 0.2127, 0.1983, 0.7309], ["O", "1a", 0.4807, 0.708, 0.4915], ["O", "1a", 0.7447, 0.0012, 0.9894], ["O", "1a", 0.7614, 0.9263, 0.4537], ["O", "1a", 0.9709, 0.9159, 0.2025], ["O", "1a", 0.9745, 0.7437, 0.4821], ["N", "1a", 0.0096, 0.4548, 0.2529], ["N", "1a", 0.0227, 0.2201, 0.943], ["N", "1a", 0.2338, 0.6873, 0.1685], ["N", "1a", 0.2579, 0.2303, 0.2595], ["N", "1a", 0.2801, 0.7243, 0.7032], ["N", "1a", 0.2886, 0.9731, 0.4889], ["N", "1a", 0.4728, 0.4293, 0.6722], ["N", "1a", 0.4909, 0.4796, 0.1886], ["N", "1a", 0.5141, 0.6964, 0.9923], ["N", "1a", 0.518, 0.184, 0.9517], ["N", "1a", 0.5219, 0.0071, 0.2296], ["N", "1a", 0.7066, 0.1903, 0.6814], ["N", "1a", 0.7216, 0.4217, 0.4476], ["N", "1a", 0.7815, 0.5101, 0.9895], ["N", "1a", 0.7928, 0.7381, 0.7522], ["N", "1a", 0.9874, 0.2324, 0.4492]], "relaxed_in": "r²SCAN", "starting_structure": "a calculated one from the Materials Project"}, "values": {"filled_shells": {"Zr 4d": {"electrons_per_atom": 1.9, "centre_eV": -3.04, "lower_mark_eV": -4.7, "upper_mark_eV": -1.1}, "O 2p": {"electrons_per_atom": 4.9, "centre_eV": -3.79, "lower_mark_eV": -4.9, "upper_mark_eV": -1.5}, "N 2p": {"electrons_per_atom": 4.2, "centre_eV": -1.95, "lower_mark_eV": -3.8, "upper_mark_eV": -0.5}}, "shares_within_0.3_eV_of_the_valence_band_top_percent": {"N 2p": 79, "Zr 4d": 9, "O 2p": 7, "the rest": 4}, "shares_within_0.3_eV_of_the_conduction_band_bottom_percent": {"Zr 4d": 90, "N 2p": 5, "O 2p": 2, "the rest": 2}, "shares_of_the_highest_filled_state_percent": {"N 2p": 86, "Zr 4d": 6, "O 2p": 4, "the rest": 4}, "shares_of_the_lowest_empty_state_percent": {"Zr 4d": 93, "N 2p": 4, "O 2p": 2, "the rest": 1}}, "ground_state": {"method": "r²SCAN", "program": "our DFT code", "energy_above_hull_meV_per_atom": 0, "magnetic_order": "none"}, "run_times": {"this_property": ["Our DFT code, r²SCAN single point with density of states (40 atoms, 4×4×4 k-mesh, 8×8×8 k-mesh for the density of states): 11 min on 16 vCPUs (AMD EPYC)."]}}